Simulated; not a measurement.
{"formula": "TaNb4In", "space_group": "C2/m", "property": "relaxed structure and formation energy", "method": {"name": "r²SCAN", "program": "dft", "known_error": "On alloys and other crystals with few anions or none in our tests, it missed measured formation enthalpies by 0.05 eV per atom and volumes by 1.5% on average. Its competing phases and elements may have used any of our builds. Put on one zero, their energies agreed within 0.13 meV per atom in nine of ten, but about one magnetic run in fifty ended in another state."}, "notes": ["A learned potential took the relaxation's first steps, and DFT finished it. No distortion of lower symmetry was looked for, except any that an order of spins or orbitals brings, so the crystal may be unstable against one.", "The values with spin–orbit coupling rest on a further run, with no atom moved. All the others leave it out.", "The hull is built from a list of measured and predicted phases of these elements, in the same method. Most of those were relaxed by a learned potential and then loosely by DFT, which in a few left the potential's cell as it was.", "In our tests the cohesive energies of 22 transition metals missed by 0.4 eV per atom on average, and a compound carries its elements' errors in proportion.", "The states at the Fermi level are averaged over about 0.1 eV.", "A label such as Nb1 counts that element's sites, in the structure's order.", "The formation energy is relative to bcc Ta, bcc Nb and tetragonal In.", "Our list of phases has no other structure of this formula, so none was compared."], "values": {"formation_energy_eV_per_atom": 0.006, "energy_above_hull_meV_per_atom": 73, "cohesive_energy_eV_per_atom": 6.01, "band_gap_eV": 0.0, "states_at_fermi_level_per_eV_per_atom": 0.93, "unenhanced_sommerfeld_coefficient_mJ_per_K2_per_mol_of_atoms": 2.2, "density_g_per_cm3": 9.9, "volume_Å3_per_atom": 18.66, "magnetic_order": "none", "formation_energy_with_spin_orbit_eV_per_atom": 0.003, "band_gap_with_spin_orbit_eV": 0.0, "states_at_fermi_level_with_spin_orbit_per_eV_per_atom": 0.93, "dimensions_of_bonding": 3, "is_polar": false, "nearest_neighbours_Å": {"Nb–Nb": 2.78, "Ta–Nb": 2.85, "Nb–In": 2.94}, "neighbours": {"Ta": "10 Nb (4 at 2.85, 4 at 2.92 and 2 at 3.28 Å), 2 In at 3.27 Å and 2 Ta at 3.49 Å", "Nb1": "9 Nb at 2.78 to 3.49 Å, 2 Ta at 2.92 Å and 3 In (2 at 2.96 and 1 at 3.21 Å)", "Nb2": "9 Nb at 2.78 to 3.49 Å, 3 Ta (2 at 2.85 and 1 at 3.28 Å) and 2 In at 2.94 Å", "In": "10 Nb (4 at 2.94, 4 at 2.96 and 2 at 3.21 Å), 2 Ta at 3.27 Å and 2 In at 3.49 Å"}, "lowest_mixture_of_other_formulas": [{"formula": "Nb3In", "space_group": "P4/mmm", "share_of_atoms": 0.444, "formation_energy_eV_per_atom": -0.085, "structure_is_from": "Alexandria"}, {"formula": "TaNb6In", "space_group": "Pm-3", "share_of_atoms": 0.444, "formation_energy_eV_per_atom": -0.064, "structure_is_from": "OQMD"}, {"formula": "Ta", "space_group": "P-42_1m", "share_of_atoms": 0.111, "formation_energy_eV_per_atom": -0.01, "lies_below_the_elements_reference": true, "structure_is_from": "the Materials Project"}], "energy_above_that_mixture_meV_per_atom": 73}, "structure": {"cell": {"a": 10.227, "b": 3.485, "c": 6.545, "beta": 106.33}, "sites": [["Ta", "2a", 0, 0, 0], ["Nb", "4i", 0.3261, 0, 0.6793], ["Nb", "4i", 0.3336, 0, 0.1637], ["In", "2c", 0, 0, 0.5]], "relaxed_in": "r²SCAN", "before_relaxation": {"source": "a calculated one from the Alexandria database", "space_group": "C2/m", "cell": {"a": 10.278, "b": 3.473, "c": 6.627, "beta": 106.61}, "sites": [["Ta", "2a", 0, 0, 0], ["Nb", "4i", 0.3255, 0, 0.681], ["Nb", "4i", 0.334, 0, 0.1624], ["In", "2c", 0, 0, 0.5]]}}, "notes_on_the_results": {"notes": ["No lower state came from starting with parallel or opposed spins."]}, "run_times": {"relaxation_and_ground_state": ["The learned potential PET-MAD, first guess at the structure, which DFT may not use (6 atoms): 13 s on 4 vCPUs (AMD EPYC).", "r²SCAN single point, 13 runs (6 atoms): from 7 s (288 k-points, light settings) to 24 s (288 k-points, spin-polarised, light settings) on 4 vCPUs (AMD EPYC), summing to 3.5 min.", "r²SCAN single point, 4 runs (12 atoms, 144 k-points, spin-polarised, light settings): 8 to 12 s each on 16 vCPUs (AMD EPYC), summing to 38 s.", "r²SCAN relaxation, 2 runs (6 atoms, 7 steps): 12 s (784 k-points) and 14 s (392 k-points) on 16 vCPUs (AMD EPYC).", "r²SCAN single point with band energies (6 atoms, 480 k-points, bands at 516 k-points): 9 s on 16 vCPUs (AMD EPYC).", "r²SCAN single point with density of states (6 atoms, 225 k-points, 1,800-point k-mesh for the density of states): 9 s on 16 vCPUs (AMD EPYC).", "r²SCAN+SOC single point with density of states (6 atoms, 225 k-points, 1,800-point k-mesh for the density of states): 25 s on 16 vCPUs (AMD EPYC).", "Together these used 44 vCPU-minutes."]}}